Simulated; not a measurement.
{"formula": "K2CdPb", "space_group": "Cmcm", "property": "spin–orbit splittings at the band edges", "method": {"name": "r²SCAN with spin–orbit coupling", "program": "dft", "known_error": "In our tests on 11 semiconductors with no atom heavier than tellurium, r²SCAN's split-off energies were typically 5% under the measured ones (in Carrier and Wei, arXiv:cond-mat/0403409), while its gaps are usually too narrow, and its spin splittings have had only one test against measurement (Sakano et al., arXiv:1205.3005)."}, "notes": ["The bands, and so the gap, were made self-consistent with spin–orbit coupling, with no atom moved.", "The crystal has an inversion, which with time reversal keeps every level twofold, so no band's spins are split.", "Coordinates of k are in the reciprocal axes of the conventional cell.", "The remaining notes are on the crystal's structure and ground state.", "A measured crystal that otherwise matches it is reported with a distortion to a lower symmetry, which the calculated one lacks.", "The ground state's two gaps alone don't show whether spin–orbit coupling has inverted the bands.", "Without spin–orbit coupling, the gap in r²SCAN of a compound of Pb, Bi or Po can be far wider than the real one, as it is in PbTe and Bi₂Te₃."], "caution": "Some of these results are doubtful; see the notes after them.", "structure": {"cell": {"a": 11.027, "b": 8.646, "c": 6.504}, "sites": [["K", "8g", 0.1736, 0.354, 0.25], ["Cd", "4a", 0, 0, 0], ["Pb", "4c", 0, 0.7285, 0.25]], "relaxed_in": "r²SCAN", "starting_structure": "a calculated one from the Alexandria database"}, "values": {"r²SCAN_gap_without_the_coupling_eV": 0.12, "r²SCAN_gap_with_the_coupling_eV": 0.24, "valence_top_at": "near k = (1, 0, 0.08)", "conduction_bottom_at": "near k = (0, 0.13, 0)", "valence_spin_splitting_meV": 0, "valence_spin_splitting_coefficient_α_eV_Å": 0, "conduction_spin_splitting_meV": 0, "conduction_spin_splitting_coefficient_α_eV_Å": 0}, "ground_state": {"method": "r²SCAN", "program": "dft", "energy_above_hull_meV_per_atom": 0, "magnetic_order": "none"}, "notes_on_the_results": {"notes": ["In so narrow a gap the coupling may have inverted the bands, which this calculation doesn't check.", "Without the coupling, neither edge is a threefold level that lies clear of the other bands, so no split-off energy is given."]}, "run_times": {"this_property": ["r²SCAN+SOC single point with band energies (8 atoms, 48 k-points, with a search for the band edges over many further k-points): 10 s on 16 vCPUs (Intel Xeon)."]}}